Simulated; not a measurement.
{"formula": "YTa2Fe9", "space_group": "R-3m", "property": "magnetic ground state among collinear orders", "method": {"name": "r²SCAN", "program": "dft", "known_error": "On metals of V to Ni other than oxides and halides in our tests, it told rightly whether a magnet has a net moment or is an antiferromagnet in 82 of 96, made strong magnets' net moments 14% too large on average, and gave moments to 13 of 22 that have no magnetic order. Its competing phases and elements may have used any of our builds. Put on one zero, their energies agreed within 0.13 meV per atom in nine of ten, but about one magnetic run in fifty ended in another state."}, "notes": ["The moments are spins alone, and a site's is that within a sphere whose radius is about 0.4 of its atom's shortest bond.", "A label such as Fe1 counts that element's sites, in the structure's order.", "The values with spin–orbit coupling rest on a further run, with no atom moved and the spins started along c. All the others leave it out.", "The polarisation is averaged over about 0.1 eV.", "Moments that are too large can reverse the polarisation's sign, as they do in iron.", "r²SCAN puts the magnetic metals Cr, Fe and Co too low in energy beside many of their compounds, so one that has been made can seem unstable, most of all where that element is among its competing phases.", "In our tests r²SCAN made most magnetic metals' net moments too large, a few by over half. A weak moment can be several times too large, and even a large one may not be real."], "caution": "Some of these results are doubtful; see the notes after them.", "values": {"magnetic_order": "ferrimagnetic", "kind_of_order_is_decided_in_this_method": true, "net_moment_μB_per_formula_unit": 18.34, "magnetisation_T": 1.28, "site_moments_μB": {"Y": -0.28, "Ta": -0.69, "Fe1": 2.28, "Fe2": 2.69, "Fe3": 2.44}, "spin_polarisation_at_fermi_level_percent": 8, "with_spin_orbit": {"sizes_of_spin_moments_μB": {"Y": 0.28, "Ta": 0.67, "Fe": {"from": 2.29, "to": 2.69}}, "net_spin_moment_μB_per_formula_unit": 18.45}, "without_it_on_the_same_k_points": {"sizes_of_spin_moments_μB": {"Y": 0.28, "Ta": 0.68, "Fe": {"from": 2.29, "to": 2.69}}, "net_spin_moment_μB_per_formula_unit": 18.42}, "list_of_orders": [{"order": "parallel spins on Fe1, Fe2 and Fe3 with Ta opposed", "energy_meV_per_magnetic_atom": 0}, {"order": "spins opposed in none of the Fe1–Fe3 pairs at 2.39 Å, none of the Fe3–Fe3 pairs at 2.44 Å, none of the Fe2–Fe3 pairs at 2.48 Å and all at 2.49 Å", "energy_meV_per_magnetic_atom": 132}, {"order": "spins opposed in none of the Fe1–Fe3 pairs at 2.39 Å, none of the Fe3–Fe3 pairs at 2.44 Å, all of the Fe2–Fe3 pairs at 2.48 Å and none at 2.49 Å", "energy_meV_per_magnetic_atom": 138}, {"order": "spins opposed in all of the Fe1–Fe3 pairs at 2.39 Å, none of the Fe3–Fe3 pairs at 2.44 Å, all of the Fe2–Fe3 pairs at 2.48 Å and none at 2.49 Å", "energy_meV_per_magnetic_atom": 267}]}, "structure": {"cell": {"a": 4.933, "c": 23.681}, "sites": [["Y", "3a", 0, 0, 0], ["Ta", "6c", 0, 0, 0.1445], ["Fe", "3b", 0, 0, 0.5], ["Fe", "6c", 0, 0, 0.3333], ["Fe", "18h", 0.1652, 0.8348, 0.2473]], "relaxed_in": "r²SCAN", "starting_structure": "a calculated one from the Alexandria database"}, "ground_state": {"method": "r²SCAN", "program": "dft", "energy_above_hull_meV_per_atom": 7}, "notes_on_the_results": {"notes": ["By their coarse meshes of k-points, the list's energies can be several meV off.", "This is the lowest state found from 20 collinear starts. The list's distances and energies, per Fe, are from rougher runs with fewer k-points, on the structure relaxed from parallel spins. With the two compared states relaxed and with the full k-points, the best other state whose large spins aren't parallel lies 126 meV per Fe higher. The list leaves out further states, from +142 up."]}}